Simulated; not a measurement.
{"material": "amorphous SiO₂/largely crystalline HfO₂ with an oxide layer of 75% Y and 25% W", "family": "dipole layers between amorphous silica and largely crystalline hafnia", "design": {"dopant": "Y", "codopant": "W", "share": 25}, "added_cations_1e14_per_cm2": {"W": 1.81, "Y": 5.44}, "method": "Learned potentials made this structure. NEP89 quenched the two films, and PET-MAD relaxed them, and then, with every mass set to 25 u, melted the middle of the stack at 5000 K, held it at 3200 K for 4.5 ps, cooled it to 1400 K in 9 ps and then to 100 K, and relaxed it. r²SCAN at 500 eV (PAW, Γ point, dipole correction) then relaxed it for up to 12 steps, towards 0.12 eV/Å. Atoms tagged 0 stayed where the potentials put them, and those tagged 2 moved as one body. The undoped stacks' and crystalline oxides' values were calculated beforehand in the DFT code, with the same PAW files. A threshold shift is the vacuum step of a blank, which is the same stack with a layer of HfO₂, less this stack's.", "check_against_measurements": "This method missed its check: for six elements, differences between mean shifts were 0.32 V off, where 0.25 was allowed and predicting no change gives 0.44. That supports a large change's direction, and not its size. The other quantities are unchecked. No measured shift was compared for W. Measured with Y alone, in other stacks: −0.14 V for 0.1 nm of its oxide, and −0.22 V for 0.7 nm (Zheng et al., IEEE Transactions on Electron Devices, 2022).", "limits": "There is no silicon channel, gate metal or fixed charge, and the layer was put at the interface by hand. The potentials have no explicit long-range electrostatics. PET-MAD's energies favour large dipoles more than r²SCAN's do, so it probably exaggerates differences between layers. The slab's free faces can set its gap. The melt's height is fixed by an assumed volume for each oxide, which the added thickness mostly repeats.", "note": "This is one small glass. Its step scatters from glass to glass by 0.6 to 1.2 V, depending on the layer, so only the mean of many is a prediction. A state's shares are as the DFT code divides it among the atoms, and another division would give other shares.", "zero_of_the_shifts": "The blank only adds HfO₂ to HfO₂, which should shift nothing, yet its vacuum step lies 0.26 ± 0.05 V from that of the stack with no layer, for an unknown cause. So the zero of these shifts is unsure by about that much, and those from the blank were mostly more negative than the measured ones.", "threshold_shift_of_all_cells_V": {"mean": -0.401, "standard_error": 0.072, "cells": 128, "mean_from_the_stack_with_no_layer": -0.137}, "r2SCAN": {"vacuum_step_hafnia_less_silica_eV": -2.989, "slab_gap_eV": 3.144, "highest_filled_state_shares": {"O": 0.95, "Si": 0.03, "Hf": 0.0, "Y": 0.01, "W": 0.0}, "lowest_empty_state_shares": {"O": 0.4, "Si": 0.0, "Hf": 0.05, "Y": 0.02, "W": 0.52}, "threshold_shift_V": 1.62, "largest_force_left_eV_per_angstrom": 0.065, "dopants": {"W": {"effective_coordination_number": 4.25, "oxygen_bond_angstrom": 1.828, "share_of_its_oxygens_on_Si": 0.36, "share_of_its_oxygens_on_Hf": 0.55}, "Y": {"effective_coordination_number": 5.34, "oxygen_bond_angstrom": 2.244, "share_of_its_oxygens_on_Si": 0.38, "share_of_its_oxygens_on_Hf": 0.62}}, "Si_O_Si_bridges": 40, "oxygens_on_one_Si": 16, "O_O_bonds": 0}, "structure_from_the_learned_potentials": {"cell_angstrom": [10.5, 10.5, 30.0], "elements": "O O Si O O O O Si Si O O Si O O O Si O O Si Si Si O O Si O O O Si O O Si Si O O O O O Si Si O O O Si Si O O Si O O Si O O O O O O O O O Si O Si Si O O O O Si Si O O Si Hf O O O Hf Hf O O O Hf O Hf O Hf Hf O O Hf Hf O O O O Hf O O O O Hf Hf O Hf Hf O O O O O O O O O Hf Hf Hf Hf O O O O O Hf O O Hf O O O O Hf O O O Hf Hf O O O Hf O O O O Y Y O W Y O O Y O O O W O Y O O O O O O Y O", "tags": "10001011101011000110110111110011001110110101000100010101111001010000100011221212111121222222212221121212211211221112122212211111111212221122122111111111111111111111111", "positions_angstrom": [[1.364, 5.179, 11.909], [0.514, 7.755, 8.221], [7.578, 5.099, 6.26], [5.448, 2.96, 7.614], [9.74, 0.93, 11.97], [6.96, 9.418, 6.043], [8.442, 9.255, 13.143], [10.394, 4.791, 11.329], [2.906, 0.381, 9.823], [1.35, 4.02, 5.676], [10.352, 10.219, 18.59], [0.034, 3.964, 6.66], [1.502, 1.031, 10.38], [0.737, 0.591, 15.171], [3.249, 5.728, 5.906], [6.077, 6.374, 8.514], [7.47, 6.648, 5.686], [10.062, 5.844, 10.092], [0.575, 1.764, 11.465], [3.808, 7.034, 6.67], [5.069, 5.004, 10.882], [9.172, 4.817, 12.319], [5.039, 7.69, 5.841], [5.686, 9.516, 15.667], [2.053, 7.675, 11.841], [9.489, 3.012, 15.356], [0.072, 3.19, 10.889], [1.412, 8.161, 13.23], [6.71, 7.757, 7.947], [0.316, 5.029, 7.851], [7.846, 0.854, 9.49], [1.669, 0.63, 13.874], [4.504, 6.445, 8.044], [2.979, 3.756, 7.747], [4.111, 9.6, 16.32], [3.842, 10.438, 11.086], [8.686, 5.278, 16.465], [4.164, 3.02, 8.571], [9.032, 8.05, 14.131], [7.716, 10.284, 10.791], [4.05, 3.232, 5.423], [2.041, 6.226, 9.572], [5.555, 2.891, 6.008], [8.37, 0.115, 12.254], [9.461, 0.794, 8.854], [3.743, 1.508, 8.979], [9.966, 0.881, 7.324], [7.593, 2.286, 10.133], [0.534, 10.145, 7.012], [2.902, 4.169, 6.156], [2.411, 9.718, 8.751], [6.08, 6.037, 10.082], [6.595, 4.036, 5.496], [3.873, 5.91, 11.464], [0.008, 2.388, 7.048], [8.021, 6.779, 14.358], [7.343, 4.072, 14.411], [2.306, 7.79, 14.533], [7.359, 1.198, 13.074], [0.559, 6.25, 8.862], [9.084, 4.483, 6.094], [7.553, 5.476, 15.228], [1.488, 8.949, 7.666], [4.458, 3.898, 9.873], [8.576, 0.774, 6.514], [6.12, 1.372, 5.833], [6.996, 5.216, 7.795], [7.029, 0.372, 6.769], [2.346, 6.236, 11.168], [2.605, 8.134, 6.78], [6.599, 0.377, 8.393], [6.583, 7.89, 6.322], [10.129, 10.219, 16.531], [1.32, 8.766, 17.145], [6.484, 5.602, 24.569], [1.566, 0.354, 22.763], [4.282, 3.726, 20.39], [2.676, 9.101, 23.045], [8.481, 0.76, 16.223], [9.342, 3.852, 22.564], [7.789, 0.231, 18.984], [1.618, 2.21, 19.039], [0.118, 9.183, 20.829], [9.565, 3.652, 20.498], [4.042, 2.104, 24.533], [1.451, 9.027, 19.267], [0.09, 0.351, 24.15], [4.096, 0.355, 22.569], [9.291, 2.104, 24.524], [2.679, 2.104, 23.054], [7.926, 5.601, 23.041], [9.289, 5.607, 24.52], [6.486, 9.097, 24.569], [2.855, 2.239, 20.904], [1.233, 2.102, 24.577], [5.341, 0.348, 24.154], [4.093, 3.851, 22.57], [8.052, 9.017, 20.893], [3.299, 6.018, 16.829], [6.812, 3.849, 22.762], [2.901, 7.919, 16.377], [5.34, 7.349, 24.147], [2.915, 9.064, 20.972], [5.34, 3.85, 24.155], [7.928, 2.101, 23.047], [8.563, 5.553, 20.755], [3.395, 5.648, 20.67], [1.563, 3.852, 22.764], [6.525, 8.964, 16.913], [5.743, 4.269, 19.054], [9.34, 7.351, 22.558], [6.812, 0.35, 22.76], [0.805, 4.113, 19.694], [5.937, 7.077, 19.384], [7.453, 2.072, 15.239], [0.088, 3.852, 24.153], [6.932, 8.919, 18.888], [2.676, 5.604, 23.047], [1.232, 5.604, 24.571], [9.344, 0.356, 22.562], [9.391, 8.684, 15.568], [4.09, 7.349, 22.563], [6.485, 2.098, 24.573], [4.045, 0.423, 20.49], [8.174, 2.14, 20.861], [4.883, 1.277, 17.778], [9.332, 0.257, 20.361], [0.629, 7.076, 19.505], [8.456, 7.586, 18.719], [3.115, 7.758, 18.751], [5.297, 9.448, 20.011], [0.088, 7.351, 24.145], [5.349, 1.971, 20.43], [1.559, 7.352, 22.753], [4.043, 9.1, 24.52], [7.926, 9.1, 23.039], [9.452, 7.463, 20.48], [6.301, 5.788, 16.259], [6.81, 7.351, 22.752], [1.234, 9.098, 24.569], [4.279, 7.548, 20.365], [9.292, 9.102, 24.515], [4.041, 5.604, 24.525], [0.152, 1.813, 20.421], [6.737, 2.988, 16.796], [7.681, 3.38, 12.003], [7.399, 5.689, 18.385], [3.272, 0.653, 14.325], [9.847, 3.752, 16.911], [2.011, 5.635, 18.665], [2.344, 1.505, 17.036], [1.418, 9.77, 13.046], [6.858, 2.176, 18.824], [3.182, 3.623, 18.663], [4.195, 2.81, 15.554], [5.821, 4.263, 12.05], [3.891, 1.21, 16.281], [2.496, 0.339, 19.226], [4.961, 0.025, 12.886], [8.691, 3.804, 18.6], [5.812, 0.655, 15.302], [0.806, 4.719, 16.892], [5.543, 8.891, 14.207], [1.431, 1.877, 12.866], [10.409, 7.577, 13.411], [4.762, 4.379, 16.915], [0.023, 2.239, 17.703]]}, "structure_after_r2SCAN": {"cell_angstrom": [10.5, 10.5, 30.0], "elements": "O O Si O O O O Si Si O O Si O O O Si O O Si Si Si O O Si O O O Si O O Si Si O O O O O Si Si O O O Si Si O O Si O O Si O O O O O O O O O Si O Si Si O O O O Si Si O O Si Hf O O O Hf Hf O O O Hf O Hf O Hf Hf O O Hf Hf O O O O Hf O O O O Hf Hf O Hf Hf O O O O O O O O O Hf Hf Hf Hf O O O O O Hf O O Hf O O O O Hf O O O Hf Hf O O O Hf O O O O Y Y O W Y O O Y O O O W O Y O O O O O O Y O", "tags": "10001011101011000110110111110011001110110101000100010101111001010000100011221212111121222222212221121212211211221112122212211111111212221122122111111111111111111111111", "positions_angstrom": [[1.404, 5.318, 11.925], [0.514, 7.755, 8.221], [7.578, 5.099, 6.26], [5.448, 2.96, 7.614], [9.759, 1.14, 11.855], [6.96, 9.418, 6.043], [8.476, 9.513, 13.078], [10.452, 4.904, 11.331], [2.869, 0.404, 9.78], [1.35, 4.02, 5.676], [10.458, 10.485, 18.294], [0.034, 3.964, 6.66], [1.47, 1.11, 10.251], [0.804, 0.752, 14.925], [3.249, 5.728, 5.906], [6.077, 6.374, 8.514], [7.47, 6.648, 5.686], [10.069, 5.948, 10.111], [0.606, 1.922, 11.322], [3.808, 7.034, 6.67], [5.028, 5.016, 10.871], [9.245, 4.879, 12.333], [5.039, 7.69, 5.841], [5.774, 9.702, 15.413], [2.051, 7.818, 11.588], [9.535, 3.23, 15.054], [0.135, 3.357, 10.753], [1.426, 8.363, 12.96], [6.71, 7.757, 7.947], [0.316, 5.029, 7.851], [7.849, 0.916, 9.419], [1.753, 0.788, 13.64], [4.504, 6.445, 8.044], [2.979, 3.756, 7.747], [4.223, 9.79, 16.102], [3.788, 10.465, 11.046], [8.773, 5.516, 16.163], [4.164, 3.02, 8.571], [9.082, 8.244, 13.938], [7.692, 10.407, 10.751], [4.05, 3.232, 5.423], [2.061, 6.164, 9.512], [5.555, 2.891, 6.008], [8.405, 0.326, 12.151], [9.461, 0.794, 8.854], [3.743, 1.508, 8.979], [9.966, 0.881, 7.324], [7.598, 2.384, 9.977], [0.534, 10.145, 7.012], [2.902, 4.169, 6.156], [2.411, 9.718, 8.751], [6.105, 5.989, 10.079], [6.595, 4.036, 5.496], [3.899, 6.012, 11.44], [0.008, 2.388, 7.048], [8.036, 7.001, 14.078], [7.362, 4.292, 14.187], [2.344, 8.018, 14.25], [7.388, 1.439, 12.901], [0.559, 6.25, 8.862], [9.084, 4.483, 6.094], [7.611, 5.699, 14.956], [1.488, 8.949, 7.666], [4.397, 3.917, 9.874], [8.576, 0.774, 6.514], [6.12, 1.372, 5.833], [6.996, 5.216, 7.795], [7.029, 0.372, 6.769], [2.377, 6.317, 11.092], [2.605, 8.134, 6.78], [6.599, 0.377, 8.393], [6.583, 7.89, 6.322], [10.176, 10.408, 16.26], [1.407, 8.991, 16.853], [6.586, 5.869, 24.228], [1.667, 0.621, 22.422], [4.348, 3.997, 20.047], [2.778, 9.368, 22.704], [8.554, 0.977, 15.929], [9.444, 4.119, 22.224], [7.884, 0.486, 18.673], [1.689, 2.461, 18.691], [0.207, 9.437, 20.512], [9.653, 3.914, 20.156], [4.144, 2.371, 24.192], [1.543, 9.278, 18.953], [0.192, 0.617, 23.809], [4.197, 0.621, 22.228], [9.392, 2.37, 24.184], [2.781, 2.37, 22.713], [8.028, 5.868, 22.7], [9.391, 5.873, 24.18], [6.588, 9.364, 24.229], [2.93, 2.503, 20.565], [1.335, 2.369, 24.236], [5.443, 0.615, 23.813], [4.194, 4.118, 22.229], [8.145, 9.278, 20.572], [3.382, 6.259, 16.507], [6.913, 4.116, 22.421], [2.981, 8.154, 16.067], [5.441, 7.615, 23.807], [3.005, 9.333, 20.638], [5.442, 4.116, 23.814], [8.03, 2.367, 22.706], [8.643, 5.816, 20.44], [3.463, 5.909, 20.348], [1.664, 4.118, 22.423], [6.652, 9.16, 16.629], [5.81, 4.539, 18.741], [9.442, 7.617, 22.217], [6.914, 0.617, 22.419], [0.884, 4.372, 19.346], [6.035, 7.332, 19.104], [7.509, 2.297, 14.979], [0.189, 4.118, 23.812], [7.027, 9.173, 18.601], [2.778, 5.87, 22.706], [1.334, 5.871, 24.23], [9.446, 0.622, 22.222], [9.47, 8.804, 15.395], [4.192, 7.616, 22.222], [6.587, 2.365, 24.233], [4.142, 0.701, 20.126], [8.265, 2.405, 20.538], [4.934, 1.454, 17.56], [9.43, 0.522, 20.032], [0.724, 7.326, 19.19], [8.548, 7.842, 18.405], [3.209, 7.998, 18.421], [5.38, 9.705, 19.694], [0.189, 7.618, 23.804], [5.43, 2.256, 20.15], [1.661, 7.619, 22.412], [4.144, 9.366, 24.179], [8.028, 9.367, 22.698], [9.547, 7.715, 20.143], [6.379, 6.034, 16.006], [6.912, 7.618, 22.411], [1.336, 9.365, 24.229], [4.362, 7.813, 20.029], [9.393, 9.369, 24.174], [4.142, 5.871, 24.184], [0.236, 2.084, 20.095], [6.778, 3.207, 16.534], [7.695, 3.566, 11.769], [7.467, 5.941, 18.072], [3.344, 0.778, 14.104], [9.933, 3.99, 16.582], [2.083, 5.886, 18.312], [2.423, 1.748, 16.712], [1.42, 9.967, 12.779], [6.929, 2.428, 18.54], [3.258, 3.878, 18.318], [4.334, 2.972, 15.254], [5.747, 4.228, 12.032], [3.988, 1.403, 16.012], [2.568, 0.597, 18.905], [5.086, 0.197, 12.646], [8.769, 4.06, 18.283], [5.888, 0.835, 15.07], [0.912, 4.929, 16.524], [5.594, 9.058, 13.969], [1.504, 2.07, 12.685], [10.426, 7.782, 13.159], [4.83, 4.611, 16.567], [0.079, 2.478, 17.401]]}, "run_times": ["melt and quench of 2 cells with the learned potential PET-MAD, 64 runs (167 atoms): 2,083 to 6,681 s each on 4 vCPUs (AMD EPYC, Intel Xeon).", "r²SCAN relaxation, 128 runs (167 atoms): 107 to 625 s each on 16 vCPUs (AMD EPYC, Intel Xeon).", "HSE06 single point, 4 runs (167 atoms): 434 to 575 s each on 16 vCPUs (AMD EPYC)."]}